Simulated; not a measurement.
{"formula": "Ta2WSi2", "space_group": "P4/mbm", "property": "relaxed structure and formation energy", "method": {"name": "r²SCAN", "program": "dft", "known_error": "On alloys and other crystals with few anions or none in our tests, it missed measured formation enthalpies by 0.05 eV per atom and volumes by 1.5% on average. Its competing phases and elements may have used any of our builds. Put on one zero, their energies agreed within 0.13 meV per atom in nine of ten, but about one magnetic run in fifty ended in another state."}, "notes": ["A learned potential took the relaxation's first steps, and DFT finished it. No distortion of lower symmetry was looked for, except any that an order of spins or orbitals brings, so the crystal may be unstable against one.", "The values with spin–orbit coupling rest on a further run, with no atom moved. All the others leave it out.", "The hull is built from a list of measured and predicted phases of these elements, in the same method. Most of those were relaxed by a learned potential and then loosely by DFT, which in a few left the potential's cell as it was.", "In our tests the cohesive energies of 22 transition metals missed by 0.4 eV per atom on average, and a compound carries its elements' errors in proportion.", "The states at the Fermi level are averaged over about 0.1 eV.", "The formation energy is relative to bcc Ta, bcc W and diamond Si.", "Our list of phases has no other structure of this formula, so none was compared."], "values": {"formation_energy_eV_per_atom": -0.452, "energy_above_hull_meV_per_atom": 64, "cohesive_energy_eV_per_atom": 7.1, "band_gap_eV": 0.0, "states_at_fermi_level_per_eV_per_atom": 0.47, "unenhanced_sommerfeld_coefficient_mJ_per_K2_per_mol_of_atoms": 1.12, "density_g_per_cm3": 13.19, "volume_Å3_per_atom": 15.15, "magnetic_order": "none", "formation_energy_with_spin_orbit_eV_per_atom": -0.448, "band_gap_with_spin_orbit_eV": 0.0, "states_at_fermi_level_with_spin_orbit_per_eV_per_atom": 0.48, "dimensions_of_bonding": 3, "is_polar": false, "nearest_neighbours_Å": {"Si–Si": 2.41, "W–Si": 2.56, "Ta–Si": 2.57}, "neighbours": {"Ta": "6 Si (2 at 2.57 and 4 at 2.65 Å), 4 W at 3.01 Å and 7 Ta (1 at 3.12, 4 at 3.44 and 2 at 3.54 Å)", "W": "4 Si at 2.56 Å, 8 Ta at 3.01 Å and 2 W at 3.54 Å", "Si": "1 Si at 2.41 Å, 2 W at 2.56 Å and 6 Ta (2 at 2.57 and 4 at 2.65 Å)"}, "lowest_mixture_of_other_formulas": [{"formula": "TaWSi", "space_group": "P-62m", "share_of_atoms": 0.45, "formation_energy_eV_per_atom": -0.449, "structure_is_from": "our own calculations"}, {"formula": "Ta5Si3", "space_group": "I4/mcm", "share_of_atoms": 0.4, "formation_energy_eV_per_atom": -0.669, "structure_is_from": "the Materials Project"}, {"formula": "WSi2", "space_group": "I4/mmm", "share_of_atoms": 0.15, "formation_energy_eV_per_atom": -0.312, "structure_is_from": "the Materials Project"}], "energy_above_that_mixture_meV_per_atom": 64}, "structure": {"cell": {"a": 6.543, "c": 3.539}, "sites": [["Ta", "4g", 0.1688, 0.6688, 0], ["W", "2b", 0, 0, 0.5], ["Si", "4h", 0.3695, 0.8695, 0.5]], "relaxed_in": "r²SCAN", "before_relaxation": {"source": "a calculated one from the Alexandria database", "space_group": "P4/mbm", "cell": {"a": 6.578, "c": 3.56}, "sites": [["Ta", "4g", 0.1683, 0.6683, 0], ["W", "2b", 0, 0, 0.5], ["Si", "4h", 0.3691, 0.8691, 0.5]]}}, "notes_on_the_results": {"notes": ["No lower state came from starting with parallel or opposed spins."]}, "run_times": {"relaxation_and_ground_state": ["The learned potential PET-MAD, first guess at the structure, which DFT may not use (10 atoms): 13 s on 4 vCPUs (AMD EPYC).", "r²SCAN single point, 10 runs: from 8 s (10 atoms, 216 k-points, spin-polarised, light settings) to 24 s (20 atoms, 108 k-points, spin-polarised, light settings) on 4 vCPUs, summing to 2.3 min.", "r²SCAN single point, 2 runs (20 atoms, spin-polarised, light settings): 7 s (108 k-points) and 8 s (5×5×5 k-mesh) on 16 vCPUs (AMD EPYC).", "r²SCAN relaxation (10 atoms, 252 k-points, 6 steps): 13 s on 4 vCPUs (AMD EPYC).", "r²SCAN relaxation (10 atoms, 576 k-points, 4 steps): 6 s on 16 vCPUs (AMD EPYC).", "r²SCAN single point with band energies (10 atoms, 300 k-points, bands at 158 k-points): 6 s on 16 vCPUs (Intel Xeon).", "r²SCAN single point with density of states (10 atoms, 128 k-points, 1,024-point k-mesh for the density of states): 10 s on 4 vCPUs (AMD EPYC).", "r²SCAN+SOC single point with density of states (10 atoms, 128 k-points, 1,024-point k-mesh for the density of states): 15 s on 16 vCPUs (AMD EPYC).", "Together these used 23 vCPU-minutes."]}}